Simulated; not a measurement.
{"formula": "HfNb2Se6", "space_group": "C2/m", "property": "band gap", "method": {"name": "HSE06, without phonons or spin–orbit coupling", "program": "dft", "known_error": "In our tests HSE06 left no gap in two magnets that are measured to have one of about 1 eV or more."}, "notes": ["The calculation keeps the crystal's symmetry, so it could miss a gap that needs orbitals or charges to order, or atoms to pair.", "Spin–orbit coupling, which is left out, can open a gap in a partly filled 4d or 5d shell.", "An atomic sphere holds only a third to three quarters of a 4d or 5d ion's spin."], "caution": "The crystal's structure or ground state is in some doubt; see the notes after the results.", "values": {"band_gap_eV": 0.0, "sizes_of_the_largest_moments_within_atomic_spheres_μB": {"Nb": 0.29}}, "structure": {"cell": {"a": 13.89, "b": 3.582, "c": 8.83, "beta": 108.61}, "sites": [["Hf", "2a", 0, 0, 0], ["Nb", "4i", 0.3251, 0, 0.6515], ["Se", "4i", 0.0306, 0, 0.3136], ["Se", "4i", 0.3123, 0, 0.3551], ["Se", "4i", 0.3557, 0, 0.967]], "relaxed_in": "r²SCAN+rVV10", "starting_structure": "a calculated one from the Alexandria database"}, "ground_state": {"method": "r²SCAN+rVV10", "program": "dft", "energy_above_hull_meV_per_atom": 52, "band_gap_eV": 0.0, "band_gap_with_spin_orbit_eV": 0.0, "magnetic_order": "antiferromagnetic"}, "notes_on_the_results": {"notes": ["The remaining notes are on the crystal's structure and ground state.", "DFT often gives a metal weak moments that the real one lacks, so this one's may not be real.", "In its magnetic order, a distortion strains the crystal by up to 0.5% and shifts atoms by up to 0.06 Å, which is averaged out in the structure that is given."]}, "run_times": {"this_property": ["HSE06 single point with band energies (18 atoms, 45 k-points, bands at 14 k-points, spin-polarised): 27 min on 32 vCPUs (AMD EPYC).", "PBEsol+U single point, 6 runs (18 atoms, 8 k-points, spin-polarised): 17 to 20 s each on 4 vCPUs (AMD EPYC), summing to 1.8 min.", "PBEsol+U search for the lowest filling of the orbitals (18 atoms, 8 k-points, spin-polarised, light settings): 8.9 min on 4 vCPUs (AMD EPYC).", "HSE06 single point with band energies, with its SCF unconverged, 2 runs (18 atoms, 45 k-points, bands at 14 k-points, spin-polarised): 4.5 to 6.2 min each on 32 vCPUs (AMD EPYC).", "Together these used 21 vCPU-hours."]}}